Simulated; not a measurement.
{"formula": "Tl2PbNpS4", "space_group": "P2/m", "property": "altermagnetism and spin splitting", "method": {"name": "r²SCAN+rVV10", "program": "dft", "known_error": "Its classing of a given order agreed with a second analysis for all 137 antiferromagnets in our tests, so it is as sure as the calculated order and structure."}, "notes": ["The values leave out spin–orbit coupling.", "The remaining notes are on the crystal's structure and ground state.", "A partly filled 5f shell has several states in r²SCAN, and a calculation can end in one that is up to 0.1 eV per atom above the lowest, with another gap and another ranking of the magnetic orders.", "The moments on neptunium are the spins alone, without the orbital moment, which opposes the spin and is usually as large or larger. The real moments on neptunium, and their order, may be quite different, or they may vanish.", "r²SCAN puts the filled 5f levels of neptunium too high and the empty ones too low, so the real gap may be much wider than r²SCAN's.", "r²SCAN+rVV10 can choose the wrong magnetic order, or give one to a crystal that really has none."], "structure": {"cell": {"a": 7.217, "b": 4.11, "c": 7.683, "beta": 107.52}, "sites": [["Tl", "1a", 0, 0, 0], ["Tl", "1e", 0.5, 0.5, 0], ["Pb", "1f", 0, 0.5, 0.5], ["Np", "1g", 0.5, 0, 0.5], ["S", "2m", 0.2649, 0, 0.7081], ["S", "2n", 0.2851, 0.5, 0.297]], "relaxed_in": "r²SCAN+rVV10", "starting_structure": "a calculated one from the Alexandria database"}, "values": {"is_altermagnet": false, "largest_spin_moment_within_a_sphere_μB": 2.96}, "ground_state": {"method": "r²SCAN+rVV10", "program": "dft", "energy_above_hull_meV_per_atom": 9, "magnetic_order": "antiferromagnetic"}, "notes_on_the_results": {"notes": ["In the calculated order, spins are parallel out to 4.11 Å, and opposed in all of the Np–Np pairs at 7.22 Å and in none at 7.68 Å. The real crystal's pattern can be another.", "It isn't an altermagnet, since a translation takes one spin's atoms to the other's, which makes the two spins' bands the same at every k-point. None of the orders that were searched is one."]}}